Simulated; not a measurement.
{"formula": "CsLiCeCl5", "space_group": "C2/c", "property": "magnetic ordering temperature, exchange couplings and magnons", "method": {"name": "r²SCAN+U (U = 1 eV on Ce) fit to collinear orders' energies, with a classical Monte Carlo", "program": "The DFT code and UppASD 6.0.2", "known_error": "Our tests had too few crystals with such spins to give its error."}, "notes": ["These values belong to the calculated collinear order, which may well not be the real one, and another order would have others.", "The couplings are from the energies of collinear orders, with the relaxed crystal held. 14 runs were made, in cells of up to 32 atoms. The k-meshes have 8 to 27 points.", "The Curie–Weiss temperature is much rougher than an ordering temperature, and can have the wrong sign where couplings compete.", "With the same couplings, quantum spins S would have mean-field and Curie–Weiss temperatures (S + 1)/S times as large as these classical ones.", "With a U the couplings and magnons may still be too strong. Classical spins order too low, which can hide that in the temperature.", "The remaining notes are on the crystal's structure and ground state.", "In our tests on UO₂, CeO₂ and CeF₃, the gap in r²SCAN+U was about 1 to 3 eV too narrow (against the measured gaps in Chen and Kaltsoyannis, J. Phys. Chem. C 126, 11426, 2022; Lukens et al., Chemical Science, 2023; and Itoh et al., Journal of Luminescence, 2009).", "r²SCAN+U can choose the wrong magnetic order, or give one to a crystal that really has none."], "caution": "The crystal's structure or ground state is in some doubt; see the notes after the results.", "structure": {"cell": {"a": 9.242, "b": 12.48, "c": 10.384, "beta": 112.85}, "sites": [["Cs", "4e", 0, 0.3469, 0.25], ["Li", "4e", 0, 0.6917, 0.25], ["Ce", "4a", 0, 0, 0], ["Cl", "4e", 0, 0.0762, 0.25], ["Cl", "8f", 0.0994, 0.2021, 0.6085], ["Cl", "8f", 0.1953, 0.426, 0.9162]], "relaxed_in": "r²SCAN+U (U = 1 eV on Ce)", "starting_structure": "a calculated one from the Alexandria database"}, "values": {"neel_temperature_K": null}, "ground_state": {"method": "r²SCAN+U", "program": "dft", "energy_above_hull_meV_per_atom": 47, "magnetic_order": "antiferromagnetic", "kind_of_order_is_decided_in_this_method": false}, "notes_on_the_results": {"notes": ["Because of the f moments of Ce, none of the figures below is given as a value.", "They are fitted to E = −Σ J e·e over pairs of unit vectors, so a positive J favours parallel spins. There are 6 couplings, out to 9.2 Å, which take in those of longer bonds. Of the couplings, 3 are too small to tell from none, and taken as none. The fit misses the energies by 0.00 meV per spin, where those energies span 0.13 meV per spin. The spins are Ce 1.0 μB, by the orders' net moments. Spin–orbit coupling is left out, and the functional describes the f moments of Ce badly, so what follows may be far from the truth.", "The chief couplings in meV, each with the first atom's number of such neighbours and how their spins lie: Ce–Ce −0.06 (2 at 5.19 Å, opposed), 0.00 (2 at 7.76 Å, parallel), 0.00 (2 at 8.67 Å, opposed).", "All of one atom's couplings add up to: Ce +0.12 meV. In such a sum each counts as positive where it favours this order. In the model, parallel spins lie 0.13 meV per spin above this order, with the structure held.", "Cooled in UppASD, the model ends in another collinear order, 0.01 meV per spin below this order. That gain is 7.9% of the cooled state's energy. In that state the Ce–Ce pairs at 7.76 Å that are parallel in this order have a mean cosine of −1.00.", "In a classical Monte Carlo (UppASD) the cooled state orders at 0.16 K, against 0.51 K in mean field. That state isn't the collinear order that was calculated. The Curie–Weiss temperature is −0.51 K for these classical spins.", "The remaining notes are on the crystal's structure and ground state.", "The magnetic order is undecided, since the lowest states are too close to rank with confidence.", "The gap depends on the order: in r²SCAN+U and on the same k-points, another state, with a net moment of 1.0 μB per formula unit, has a gap that is 0.06 eV narrower."]}, "run_times": {"this_property": ["r²SCAN+U single point, 13 runs (spin-polarised): from 44 s (16 atoms, 3×3×3 k-mesh) to 3.3 min (32 atoms, 12 k-points) on 16 vCPUs (Intel Xeon), summing to 20 min.", "r²SCAN+U single point (16 atoms, 3×3×3 k-mesh, spin-polarised): 2.1 min on 4 vCPUs (Intel Xeon).", "UppASD, classical Heisenberg Monte Carlo temperature scan with the model's ground state (2 spins and 6 couplings per cell, supercells of some thousands of spins): 24 s on 16 vCPUs (AMD EPYC).", "Together these used 5.5 vCPU-hours."]}}